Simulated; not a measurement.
{"formula": "Ta3Sb", "space_group": "Pm-3n", "property": "shifts of the vibrations at Γ with pressure", "method": {"name": "harmonic modes at Γ, from force constants by perturbation theory in r²SCAN, in cells with 2% less and more volume, with the shape and atoms relaxed", "program": "The DFT code, with our own scripts for the modes and their slopes", "known_error": "In our only test on a metal, Sb, the slope was nearly twice the measured one, while in 14 insulators without moments, half of 62 measured slopes, all under 10 cm⁻¹ per GPa, were met within 0.4."}, "notes": ["A Grüneisen parameter is −d ln ν/d ln V, and a slope is that times the frequency over the bulk modulus, both at zero pressure and 0 K.", "In our tests, two codes' Grüneisen parameters differed by up to 0.15 for lines above 170 cm⁻¹, and mostly by up to 0.4 for those from 90 to 150, and none under 90 was compared. For a line near 90 cm⁻¹ that pressure softens fast, they were −5.9 and −4.4.", "In our tests on 20 non-magnetic metals in r²SCAN, 1.5 times the k-points along each axis changed the highest line's Grüneisen parameter by 3% or less in 18, and by 10 and 14% in the other two.", "The k-points can move a metal's low modes far: in our tests a denser mesh raised one by half in one metal, and made a large imaginary one real in another.", "The values leave out spin–orbit coupling."], "caution": "Some of these results are doubtful; see the notes after them.", "values": {"highest_mode_slope_cm-1_per_GPa": 2.3, "highest_mode_gruneisen_parameter": 2.15, "least_gruneisen_parameter_of_modes_from_50_cm-1": 1.6, "modes": [{"frequency_cm-1": 89, "symmetry": "T2u", "allowed_in": "neither Raman nor infrared", "gruneisen_parameter": 2.7, "slope_cm-1_per_GPa": 1.2, "kinetic_energy_and_motion": "Ta 69%, Sb 31%"}, {"frequency_cm-1": 111, "symmetry": "T1g", "allowed_in": "neither Raman nor infrared", "gruneisen_parameter": 2.2, "slope_cm-1_per_GPa": 1.2, "kinetic_energy_and_motion": "Ta 100%"}, {"frequency_cm-1": 115, "symmetry": "T1u", "allowed_in": "infrared", "gruneisen_parameter": 1.6, "slope_cm-1_per_GPa": 0.9, "kinetic_energy_and_motion": "Ta 95%"}, {"frequency_cm-1": 118, "symmetry": "T2g", "allowed_in": "Raman", "gruneisen_parameter": 2.2, "slope_cm-1_per_GPa": 1.3, "kinetic_energy_and_motion": "Ta 100%"}, {"frequency_cm-1": 175, "symmetry": "T1u", "allowed_in": "infrared", "gruneisen_parameter": 1.99, "slope_cm-1_per_GPa": 1.8, "kinetic_energy_and_motion": "Sb 77%, Ta 23%; stretches Ta–Sb"}, {"frequency_cm-1": 192, "symmetry": "T2u", "allowed_in": "neither Raman nor infrared", "gruneisen_parameter": 1.97, "slope_cm-1_per_GPa": 1.9, "kinetic_energy_and_motion": "Sb 69%, Ta 31%; stretches Ta–Sb"}, {"frequency_cm-1": 209, "symmetry": "A2g", "allowed_in": "neither Raman nor infrared", "gruneisen_parameter": 2.25, "slope_cm-1_per_GPa": 2.4, "kinetic_energy_and_motion": "Ta 100%"}, {"frequency_cm-1": 216, "symmetry": "Eg", "allowed_in": "Raman", "gruneisen_parameter": 2.15, "slope_cm-1_per_GPa": 2.3, "kinetic_energy_and_motion": "Ta 100%"}], "bulk_modulus_GPa": 199}, "structure": {"cell": {"a": 5.27}, "sites": [["Ta", "6c", 0.25, 0, 0.5], ["Sb", "2a", 0, 0, 0]], "relaxed_in": "r²SCAN", "starting_structure": "a measured one from the Crystallography Open Database"}, "ground_state": {"method": "r²SCAN", "program": "dft", "energy_above_hull_meV_per_atom": 0, "magnetic_order": "none"}, "notes_on_the_results": {"notes": ["If it's really a metal, free electrons largely hide the infrared lines.", "A separate calculation of its harmonic spectrum, by frozen waves, found no imaginary mode at its own wavevectors."]}, "run_times": {"this_property": ["r²SCAN relaxation in a fixed cell, 2 runs (8 atoms, 686 k-points, 1 step): 11 to 13 s each on 4 vCPUs (AMD EPYC).", "r²SCAN relaxation in a fixed cell (8 atoms, 686 k-points, 1 step): 7 s on 16 vCPUs (AMD EPYC).", "r²SCAN DFPT Γ-point phonons with their ground state, 3 runs (8 atoms, 686 k-points): 2.5 to 3.0 min each on 16 vCPUs (AMD EPYC), summing to 8.3 min.", "Together these used 2.3 vCPU-hours."]}}